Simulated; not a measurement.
{"formula": "Ge5Si11", "space_group": "P1", "property": "pair of antisites", "of": {"defect": "Ge and Si on each other's sites", "charge": 0}, "method": {"name": "r²SCAN supercell, relaxed in a fixed cell", "program": "dft", "known_error": "It wasn't checked against measurement; in our tests larger cells changed it by up to 0.52 eV, and may change it by more where the two atoms aren't neighbours or leave their sites."}, "notes": ["Two nearby atoms of unlike elements, from among Ge and Si, were exchanged in a supercell of 64 atoms that repeats every 10.3 Å, and all atoms were relaxed in the fixed cell.", "Only the neutral defect was calculated, though in a crystal with a gap a charged one may cost less.", "An element's sites are numbered in the order in which the structure lists them."], "structure": {"cell": {"a": 6.746, "b": 10.303, "c": 10.304, "alpha": 81.78, "beta": 83.73, "gamma": 70.9}, "sites": [["Ge", "1a", 0, 0, 0], ["Ge", "1a", 0.0012, 0.2508, 0.2502], ["Ge", "1a", 0.0026, 0.8747, 0.3741], ["Ge", "1a", 0.3693, 0.6746, 0.7389], ["Ge", "1a", 0.3714, 0.4253, 0.4812], ["Ge", "1a", 0.3719, 0.0438, 0.6136], ["Ge", "1a", 0.4946, 0.4347, 0.6924], ["Ge", "1a", 0.5025, 0.1852, 0.4356], ["Ge", "1a", 0.8723, 0.7317, 0.5513], ["Ge", "1a", 0.8784, 0.3564, 0.674], ["Si", "1a", 0.0007, 0.6251, 0.1264], ["Si", "1a", 0.0001, 0.375, 0.8794], ["Si", "1a", 0.3711, 0.2931, 0.8656], ["Si", "1a", 0.3738, 0.547, 0.1103], ["Si", "1a", 0.3793, 0.17, 0.2312], ["Si", "1a", 0.3799, 0.7965, 0.3584], ["Si", "1a", 0.379, 0.9192, 0.9876], ["Si", "1a", 0.4967, 0.8105, 0.562], ["Si", "1a", 0.4994, 0.3132, 0.0637], ["Si", "1a", 0.4984, 0.0608, 0.8182], ["Si", "1a", 0.5018, 0.9369, 0.188], ["Si", "1a", 0.502, 0.5654, 0.3093], ["Si", "1a", 0.5016, 0.6868, 0.9424], ["Si", "1a", 0.8707, 0.2367, 0.0467], ["Si", "1a", 0.8692, 0.9836, 0.7971], ["Si", "1a", 0.8729, 0.8577, 0.1716], ["Si", "1a", 0.8732, 0.4874, 0.2966], ["Si", "1a", 0.874, 0.608, 0.9261], ["Si", "1a", 0.878, 0.1089, 0.4239], ["Si", "1a", 0.9922, 0.7503, 0.7564], ["Si", "1a", 0.9958, 0.4991, 0.4983], ["Si", "1a", 0.9956, 0.1209, 0.6269]], "relaxed_in": "r²SCAN", "starting_structure": "a calculated one from the Open Quantum Materials Database"}, "values": {"energy_to_exchange_two_nearby_atoms_eV": -0.01}, "ground_state": {"method": "r²SCAN", "program": "dft", "energy_above_hull_meV_per_atom": 7, "magnetic_order": "none"}, "notes_on_the_results": {"notes": ["The cheapest pair is Ge9–Si16 (3.94 Å), whose exchange takes −0.01 eV. Since that is below zero, the crystal is lower with some atoms exchanged than in this order.", "The mean distance to the atoms that were nearest to each site goes from 2.41 to 2.37 Å with Si on Ge9's site (1 Ge and 3 Si) and from 2.38 to 2.42 Å with Ge on Si16's site (2 Ge and 2 Si).", "The crystal's gap in r²SCAN is 0.74 eV, and the swap leaves no level deep in it, and no free electrons or holes.", "A learned potential (PET-OMat) gave DFT its first guesses, and found no other low minimum by pushing the atoms around this pair, leaving aside any in which it goes back. Also relaxed: Ge9–Si14 (6.81 Å), at the same energy; Ge9–Si14 (6.68 Å), at the same energy; Ge4–Si4 (3.87 Å), at the same energy; Ge9–Si4 (5.53 Å), at the same energy; Ge4–Si16 (5.45 Å), at the same energy; Ge4–Si14 (5.49 Å), at the same energy; Ge9–Si19 (3.93 Å), 0.01 eV higher; Ge9–Si5 (5.54 Å), 0.01 eV higher; Ge5–Si5 (3.92 Å), 0.01 eV higher; Ge5–Si14 (5.48 Å), 0.01 eV higher; Ge4–Si5 (6.78 Å), 0.01 eV higher; another Ge4–Si5 (6.78 Å), 0.01 eV higher; and 87 more. Further pairs were relaxed only with that potential, which can't rule out Ge2–Si22 (3.92 Å), Ge6–Si8 (2.39 Å), Ge5–Si4 (3.85 Å) and 178 more.", "The remaining notes are on the crystal's structure and ground state.", "At its size, the gap in r²SCAN is typically 20 to 40% too narrow, by our tests, and can be under half the real one."]}, "run_times": {"this_property": ["The learned potential PET-OMat, relaxations of a supercell with an antisite pair (64 atoms, 281 defect positions): 5.3 min on 16 vCPUs (AMD EPYC).", "r²SCAN relaxation in a fixed cell, 99 runs (64 atoms, 12 k-points): from 15 s to 62 s (both of those: 5 steps) on 16 vCPUs, summing to 56 min.", "r²SCAN single point, 296 runs: from 12 s (32 atoms, 24 k-points) to 1.8 min (64 atoms, 36 k-points) on 16 vCPUs, summing to 4.6 h.", "Together these used 90 vCPU-hours.", "Its runs, timed or not, include those on the perfect crystal."]}}